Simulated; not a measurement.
{"formula": "BaZnF4", "space_group": "Cmc2_1", "property": "doping limits", "method": {"name": "r²SCAN supercells of the charged native defects, at one k-point, corrected for their size, and set against HSE06's band edges", "program": "VASP 6.6.1, with our DFT code for the band edges and the permittivity, and pydefect 0.10.1 for the correction", "known_error": "Where two crystals' limits differed by 0.75 eV or more, the one with the lower value had reached the higher measured carrier density in 26 of 26 p-type pairs, mostly against three oxides, and 36 of 47 n-type ones, and in wide gaps the limits can be too hopeful by 0.7 eV or more."}, "notes": ["The limits are from vacancies of Ba, Zn and F; interstitial Ba, Zn and F; the antisites F on Ba, F on Zn, Ba on F and Zn on F. Of the sites of F, only three were calculated. Net charges are in brackets, with any spin. With its electrons paired, each is taken at its usual charges, or, if it has none, at growing charges of both signs, up to one that is too great for it, and beyond 4 only as far as its ions' full charges lead. Unpaired electrons are tried where one of those states has a level for them. A listed state needn't be the defect's stable one anywhere in the gap, and at a high charge may include carriers that the host traps beside it. The supercell has 48 atoms, and its images lie 9.5 Å apart. There, at one mean-value k-point, away from Γ, VASP relaxed 88 defect structures with PBEsol, and then, with r²SCAN, each defect's best at each charge that it held. A relaxation stops, often at its first step in the second functional, once it is predicted to gain under 4 meV more in the first or 8 meV in the second, and that gain is counted. One that runs out of steps may have up to 50 meV left. The size correction (after Kumagai and Oba) uses a static permittivity of 9.7 to 16.3 by axis.", "A limit is the Fermi level at which the first of these native defects costs nothing, and says nothing of whether a dopant dissolves or is shallow. The growth may be as rich in F as the element is at 0 K, and isn't limited by the hot gas.", "The remaining notes are on the crystal's structure and ground state.", "The gap of a halide in r²SCAN is typically 25 to 35% too narrow, by our tests."], "structure": {"cell": {"a": 4.212, "b": 14.497, "c": 5.823}, "sites": [["Ba", "4a", 0, 0.1463, 0], ["Zn", "4a", 0, 0.4122, 0.0375], ["F", "4a", 0, 0.0777, 0.5483], ["F", "4a", 0, 0.3012, 0.2394], ["F", "4a", 0, 0.3312, 0.767], ["F", "4a", 0, 0.4718, 0.3615]], "relaxed_in": "r²SCAN", "starting_structure": "a measured one from the Crystallography Open Database"}, "values": {"host_band_gap_eV": 7.14, "p_type_limit_above_valence_band_eV": null, "n_type_limit_below_conduction_band_eV": null, "growth_for_these_limits": "the best for each doping"}, "ground_state": {"method": "r²SCAN", "program": "our DFT code", "energy_above_hull_meV_per_atom": 2, "magnetic_order": "none"}, "notes_on_the_results": {"notes": ["Aligned by the mean electrostatic potential, HSE06's valence-band top lies 1.31 eV below r²SCAN's, and its conduction-band bottom 0.45 eV above r²SCAN's, whose gap is 5.37 eV with the supercell's settings. HSE06 can make a gap this wide too narrow, and both limits too hopeful. In our tests the limits were up to 0.7 eV too hopeful in main-group oxides and nitrides, and the gaps fell shortest in salts, while those of titanates and a tantalate were about right. The chemical potentials are bounded by the crystal's competing phases, calculated in our DFT code with r²SCAN at 0 K. Any lower form of its own formula is ignored. These energies put the crystal 2 meV per atom above its competing phases of other formulas, which is within the functional's error, so it is taken as level with them, which narrows the chemical potentials' range or fixes them.", "p-type limit: not settled, since the whole cell rearranged around one form of Zn on F (3+), which might pin first. The structures that did settle put it at 0.13 eV or more, counted from the valence-band top into the gap. With the Fermi level at that value, the F vacancy (+) costs nothing. This is with chemical potentials, counted from the elements at 0 K, of −11.87 eV for Ba, −7.23 eV for Zn and −0.34 eV for F, in equilibrium with solid BaF₂ from the Materials Project, solid Ba₆Zn₇F₂₆ from the Materials Project and solid Ba₂Zn₂F₉ (structure by analogy). The limit depends on how stable solid Ba₂Zn₂F₉ really is, for which only a predicted structure was used.", "In that growth, with the Fermi level at the valence-band top, the formation energies, in the order in which the donors would pin it, are −0.13 eV for the F vacancy (+), −0.21 eV for interstitial Zn (2+), 0.75 eV for Zn on F (3+), 0.31 eV for interstitial F (+), 2.29 eV for interstitial Ba (2+), 4.93 eV for Zn on F (2+, spin 1/2), 5.60 eV for interstitial Zn (+, spin 1/2), 6.41 eV for F on Zn (+) and 8.59 eV for Zn on F (+). For Ba on F (+) and Ba on F (3+) there is only a rough estimate from PBEsol, by which each would pin the Fermi level later. Around the F vacancy (+), one F atom nearby moves 1.7 Å, to lie between two empty sites, and then has 2 Zn at 1.92 to 2.25 Å and 2 Ba at 2.83 Å.", "n-type limit: not settled, since the whole cell rearranged around F on Ba (3−), which might pin first. The structures that did settle put it at 1.61 eV or more, counted from the conduction-band bottom into the gap. With the Fermi level at that value, the Zn vacancy (2−) costs nothing. This is with chemical potentials, counted from the elements at 0 K, of −4.64 eV for Ba, 0.00 eV for Zn and −3.96 eV for F, in equilibrium with elemental Zn, solid BaF₂ from the Materials Project and solid Ba₆Zn₇F₂₆ from the Materials Project.", "In that growth, with the Fermi level at the conduction-band bottom, the formation energies, in the order in which the acceptors would pin it, are −3.23 eV for the Zn vacancy (2−), −2.84 eV for the Ba vacancy (2−), −3.84 eV for F on Zn (3−), −1.20 eV for interstitial F (−), −0.78 eV for the F vacancy (−), 1.29 eV for F on Zn (2−, spin 1/2), 1.70 eV for F on Ba (2−, spin 1/2), 1.94 eV for Zn on F (−), 6.78 eV for F on Zn (−) and 7.37 eV for F on Ba (−). For Ba on F (−), Ba on F (3−), a lower form of Zn on F (−), Zn on F (3−) and Zn on F (2−) there is only a rough estimate from PBEsol, by which each would pin the Fermi level later. Around the Zn vacancy (2−), its 6 nearest F (at first 1.96 to 2.11 Å away) move by up to 0.4 Å outwards.", "Interstitial Ba (3+), F on Ba (+), F on Zn (3+), F on Zn (2+), the Ba vacancy (−) and the Zn vacancy (−) are left out, since each doesn't hold that charge here, and takes electrons from the valence band or from distant atoms. Whether a defect holds a charge was tested only in PBEsol or r²SCAN, so a state that is left out might be held with the Fermi level between r²SCAN's band edge and HSE06's. A hole or an electron in a wide orbital that is made of a band's own states is taken to move with that band's edge from r²SCAN to HSE06. The formation energies above include that change, which is 5.24 eV for F on Zn (+)."]}, "run_times": {"this_property": ["Our DFT code, r²SCAN single point (12 atoms, 48 k-points): 11 s on 4 vCPUs (AMD EPYC).", "Our DFT code, HSE06 single point with band energies (12 atoms, 36 k-points, bands at 3 k-points): 51 s on 16 vCPUs (AMD EPYC).", "Our DFT code, r²SCAN single point with band energies (12 atoms, 135 k-points, bands at 4 k-points): 13 s on 4 vCPUs (AMD EPYC).", "Our DFT code, r²SCAN DFPT Γ-point phonons, permittivity and Born charges with their ground state (12 atoms, 48 k-points, further k-points of its own for the field's response): 24 s on 16 vCPUs (AMD EPYC).", "pydefect, finite-size charge corrections, 107 runs: 1 to 4 s each on 4 vCPUs, summing to 3.6 min.", "Our DFT code, r²SCAN DFPT permittivity and Born charges with their ground state (12 atoms, 48 k-points, further k-points of its own for the field's response): 9 s on 16 vCPUs (AMD EPYC).", "Our DFT code, RPA@r²SCAN dielectric matrix at one q-point with its ground state (12 atoms, 6 k-points, 742 empty bands, 150 eV screening cutoff): 25 s on 16 vCPUs (AMD EPYC).", "Our DFT code, DD-RSH-CAM single point (12 atoms, 36 k-points): 34 s on 16 vCPUs (AMD EPYC).", "Our DFT code, DD-RSH-CAM's screened stand-in single point with band energies (12 atoms, 36 k-points, bands at 3 k-points): 61 s on 16 vCPUs (AMD EPYC).", "Its runs, timed or not, include those on the perfect crystal, and any on an element, but not those behind its hull of competing phases."]}}